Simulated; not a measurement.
{"formula": "K3TlF4", "space_group": "Amm2", "property": "band gap under pressure", "method": {"name": "r²SCAN, from cells of slightly less and more volume with the shape and atoms relaxed, at 0 K", "program": "dft", "known_error": "In our tests of r²SCAN on nine mostly stiff crystals without moments, the gap's dE/d ln V was on average 1.0 eV from the measured one and its dE/dP 7 meV per GPa, though a soft crystal's error per GPa can be many times that."}, "notes": ["The slopes leave out spin–orbit coupling, which can change them.", "The remaining notes are on the crystal's structure and ground state.", "Without spin–orbit coupling, the gap in r²SCAN of a halide of Tl or Pb is typically about 10% too narrow.", "With spin–orbit coupling a gap in r²SCAN is usually too narrow, so it needn't be nearer the real one than the gap without."], "caution": "Some of these results are doubtful; see the notes after them.", "structure": {"cell": {"a": 5.379, "b": 7.663, "c": 7.616}, "sites": [["K", "2a", 0, 0, 0], ["K", "4e", 0.5, 0.2477, 0.247], ["Tl", "2a", 0, 0, 0.5114], ["F", "2b", 0.5, 0, 0.4943], ["F", "2b", 0.5, 0, 0.9939], ["F", "4d", 0, 0.228, 0.2675]], "relaxed_in": "r²SCAN", "starting_structure": "a calculated one from the Open Quantum Materials Database"}, "values": {"gap_slope_with_pressure_meV_per_GPa": null, "gap_slope_with_log_volume_eV": null, "least_direct_gap_slope_with_log_volume_eV": 0.76, "hydrostatic_bulk_modulus_GPa": 34.2}, "ground_state": {"method": "r²SCAN", "program": "dft", "energy_above_hull_meV_per_atom": 17, "band_gap_eV": 4.02, "band_gap_with_spin_orbit_eV": 3.6, "magnetic_order": "none"}, "notes_on_the_results": {"notes": ["With 2% less and more volume (steps of 0.02 in ln V), and the shape and atoms relaxed, the pressure changes by +0.72 and −0.65 GPa, which is a bulk modulus of 34.2 GPa. Each 1% of volume changes a by 0.34%, b by 0.30% and c by 0.36%.", "The r²SCAN gap changes by −5 meV when squeezed and by +14 meV when stretched. Those make no single slope. The squeezed side alone gives a dE/d ln V of 0.26 eV and the stretched side 0.70, and neither counts as a result.", "The least direct gap changes by −12 meV when squeezed and by +19 meV when stretched, so its dE/d ln V is 0.76 eV and its dE/dP is −22.1 meV per GPa. The two sides differ, so that slope is rough.", "Its elastic constants didn't settle whether the structure is mechanically stable, and these results are for it with its symmetry kept.", "A slope of under 1 eV in the volume is within the method's error, so even its sign is unsure.", "The remaining notes are on the crystal's structure and ground state.", "The crystal's relaxation began in space group Pm with 8 atoms in the primitive cell, and ended within 0.03 Å of the higher symmetry of space group Amm2."]}, "run_times": {"this_property": ["r²SCAN relaxation in a fixed cell, 9 runs (8 atoms, 250 k-points): from 10 s (1 step) to 53 s (4 steps) on 16 vCPUs (Intel Xeon), summing to 3.4 min.", "r²SCAN single point with band energies, 3 runs (8 atoms, 54 k-points): from 16 s (bands at 47 k-points) to 22 s (bands at 81 k-points) on 4 vCPUs (Intel Xeon), summing to 58 s.", "Together these used 57 vCPU-minutes."]}}